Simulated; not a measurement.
{"formula": "RbZn4P3", "space_group": "P4/mmm", "property": "shifts of the vibrations at Γ with pressure", "method": {"name": "harmonic modes at Γ, from force constants by perturbation theory in r²SCAN, in cells with 2% less and more volume, with the shape and atoms relaxed", "program": "The DFT code, with our own scripts for the modes and their slopes", "known_error": "In our tests on 14 insulators without moments, half of 62 measured slopes, all under 10 cm⁻¹ per GPa, were met within 0.4, and nine in ten within 1.1."}, "notes": ["A Grüneisen parameter is −d ln ν/d ln V, and a slope is that times the frequency over the bulk modulus, both at zero pressure and 0 K.", "In our tests, two codes' Grüneisen parameters differed by up to 0.15 for lines above 170 cm⁻¹, and mostly by up to 0.4 for those from 90 to 150, and none under 90 was compared. For a line near 90 cm⁻¹ that pressure softens fast, they were −5.9 and −4.4.", "Polar modes are taken at their transverse frequencies."], "caution": "The crystal's structure or ground state is in some doubt; see the notes after the results.", "values": {"highest_mode_slope_cm-1_per_GPa": 5.1, "highest_mode_gruneisen_parameter": 0.66, "least_gruneisen_parameter_of_modes_from_50_cm-1": 0.66, "modes": [{"frequency_cm-1": 55, "symmetry": "Eu", "allowed_in": "infrared", "gruneisen_parameter": 4.0, "slope_cm-1_per_GPa": 5.4, "kinetic_energy_and_motion": "Rb 76%, Zn 20%"}, {"frequency_cm-1": 66, "symmetry": "Eg", "allowed_in": "Raman", "gruneisen_parameter": 1.6, "slope_cm-1_per_GPa": 2.5, "kinetic_energy_and_motion": "Zn 84%, P 16%"}, {"frequency_cm-1": 80, "symmetry": "A2u", "allowed_in": "infrared", "gruneisen_parameter": 3.9, "slope_cm-1_per_GPa": 7.5, "kinetic_energy_and_motion": "Rb 80%"}, {"frequency_cm-1": 90, "symmetry": "Eu", "allowed_in": "infrared", "gruneisen_parameter": 1.2, "slope_cm-1_per_GPa": 2.5, "kinetic_energy_and_motion": "Zn 66%, P 30%"}, {"frequency_cm-1": 97, "symmetry": "B2u", "allowed_in": "neither Raman nor infrared", "gruneisen_parameter": 1.4, "slope_cm-1_per_GPa": 3.2, "kinetic_energy_and_motion": "Zn 100%"}, {"frequency_cm-1": 127, "symmetry": "Eg", "allowed_in": "Raman", "gruneisen_parameter": 1.1, "slope_cm-1_per_GPa": 3.3, "kinetic_energy_and_motion": "Zn 86%"}, {"frequency_cm-1": 130, "symmetry": "B1g", "allowed_in": "Raman", "gruneisen_parameter": 0.8, "slope_cm-1_per_GPa": 2.5, "kinetic_energy_and_motion": "Zn 100%"}, {"frequency_cm-1": 131, "symmetry": "A1g", "allowed_in": "Raman", "gruneisen_parameter": 0.9, "slope_cm-1_per_GPa": 3.0, "kinetic_energy_and_motion": "Zn 79%, P 21%"}, {"frequency_cm-1": 147, "symmetry": "Eu", "allowed_in": "infrared", "gruneisen_parameter": 2.9, "slope_cm-1_per_GPa": 10.4, "kinetic_energy_and_motion": "P 79%, Zn 21%; stretches Zn–P"}, {"frequency_cm-1": 277, "symmetry": "Eu", "allowed_in": "infrared", "gruneisen_parameter": 0.95, "slope_cm-1_per_GPa": 6.4, "kinetic_energy_and_motion": "P 66%, Zn 34%; stretches Zn–P"}, {"frequency_cm-1": 279, "symmetry": "Eg", "allowed_in": "Raman", "gruneisen_parameter": 0.9, "slope_cm-1_per_GPa": 6.0, "kinetic_energy_and_motion": "P 70%, Zn 30%; stretches Zn–P"}, {"frequency_cm-1": 291, "symmetry": "A2u", "allowed_in": "infrared", "gruneisen_parameter": 0.7, "slope_cm-1_per_GPa": 5.0, "kinetic_energy_and_motion": "P 71%, Zn 28%; stretches Zn–P"}, {"frequency_cm-1": 310, "symmetry": "A2u", "allowed_in": "infrared", "gruneisen_parameter": 0.8, "slope_cm-1_per_GPa": 6.0, "kinetic_energy_and_motion": "P 100%; stretches Zn–P"}, {"frequency_cm-1": 320, "symmetry": "A1g", "allowed_in": "Raman", "gruneisen_parameter": 0.66, "slope_cm-1_per_GPa": 5.1, "kinetic_energy_and_motion": "P 79%, Zn 21%; stretches Zn–P"}], "bulk_modulus_GPa": 41, "percent_change_of_axes_for_1_percent_of_volume": {"a": 0.24, "c": 0.52}}, "structure": {"cell": {"a": 4.033, "c": 10.14}, "sites": [["Rb", "1a", 0, 0, 0], ["Zn", "4i", 0, 0.5, 0.3444], ["P", "1b", 0, 0, 0.5], ["P", "2h", 0.5, 0.5, 0.2175]], "relaxed_in": "r²SCAN", "starting_structure": "a measured one from the Crystallography Open Database"}, "ground_state": {"method": "r²SCAN", "program": "dft", "energy_above_hull_meV_per_atom": 0, "magnetic_order": "none"}, "notes_on_the_results": {"notes": ["A separate calculation of its harmonic spectrum, by frozen waves, found no imaginary mode at its own wavevectors.", "The remaining notes are on the crystal's structure and ground state.", "Learned potentials relaxed some other structures of this formula and put them higher, and DFT didn't calculate them, so one may still be lower.", "In r²SCAN, a gap as narrow as this crystal's is often half the real one, or less."]}, "run_times": {"this_property": ["r²SCAN relaxation in a fixed cell, 5 runs (8 atoms, 256 k-points): from 12 s (1 step) to 31 s (4 steps) on 4 vCPUs (AMD EPYC), summing to 97 s.", "r²SCAN DFPT Γ-point phonons with their ground state, 4 runs (8 atoms): from 57 s (256 k-points) to 2.2 min (968 k-points) on 16 vCPUs (Intel Xeon), summing to 6.2 min.", "Together these used 1.8 vCPU-hours."]}}